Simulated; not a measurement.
{"formula": "Ru2Ge3", "space_group": "Pbcn", "property": "point defect", "of": {"defect": "Ga on Ge's site", "site": ["Ge", "8d", 0.1749, 0.0666, 0.5878]}, "method": {"name": "DD-RSH-CAM supercell at one k-point, with the atoms relaxed from where r²SCAN left them after a search in PBEsol, and corrected for its size, with r²SCAN's changes of energy in a larger supercell of 160 atoms", "program": "VASP 6.6.1, with our DFT code for the band gap and the permittivities, and pydefect 0.10.1 for the correction", "known_error": "Four deep acceptors' levels were 0.4 to 1.2 eV deeper than measured; those tests had no larger supercell and no relaxation in the hybrid."}, "notes": ["This method can miss carriers that trap themselves on low-spin Co in its oxides, so it may miss one on Ru here, and a shallow level may in truth be deep.", "Only the nearest neighbours are listed, so longer bonds may be left out. An element's sites are numbered in the order in which the structure lists them.", "A shallow level's depth isn't the hybrid's own, since the model takes its mass and permittivity from the study in r²SCAN.", "The remaining notes are on the crystal's structure and ground state.", "In an intermetallic compound, boride, carbide or silicide of a transition metal, the gap in r²SCAN can be too wide as well as too narrow."], "caution": "Some of these results are doubtful; see the notes after them.", "values": {"host_band_gap_eV": 0.64, "stable_charges": [0, -1], "transition_levels": [{"charges": "0/-1", "above_valence_band_eV": 0.0, "below_conduction_band_eV": 0.64, "kind": "shallow acceptor"}]}, "structure": {"cell": {"a": 11.462, "b": 9.248, "c": 5.726}, "sites": [["Ru", "4c", 0, 0.0434, 0.25], ["Ru", "4c", 0, 0.5741, 0.25], ["Ru", "8d", 0.2462, 0.1877, 0.2414], ["Ge", "8d", 0.074, 0.2158, 0.9591], ["Ge", "8d", 0.1344, 0.3989, 0.4025], ["Ge", "8d", 0.1749, 0.0666, 0.5878]], "relaxed_in": "r²SCAN", "starting_structure": "a calculated one from the Materials Project"}, "ground_state": {"method": "r²SCAN", "program": "our DFT code", "energy_above_hull_meV_per_atom": 0, "magnetic_order": "none"}, "notes_on_the_results": {"notes": ["Those differ slightly, which adds to the error of any difference between the runs, and can by itself fail a check.", "Charges from +1 to −1 were calculated, in a supercell of 80 atoms whose images lie 10.9 Å apart. There, at one mean-value k-point, away from Γ, VASP relaxed 50 defect structures with PBEsol, and then, with r²SCAN, the best at each charge that the defect held. A relaxation stops, often at its first step in the second functional, once it is predicted to gain under 4 meV more in the first or 8 meV in the second, and that gain is counted. One that runs out of steps may have up to 50 meV left. The size correction (after Kumagai and Oba) uses a static permittivity of 57 to 106 by axis, from our DFT code's perturbation theory with r²SCAN. That functional gives this crystal a direct gap of only 0.53 eV, so the permittivity is a rough one, from a coarse k-mesh that avoids the points of high symmetry. Each of three sites of Ge had its own search through the charges. The numbers here are for the site Ge3, on which the defect costs least in r²SCAN, to within 0.05 eV, at a charge of −1.", "VASP then relaxed the perfect cell and two of the defect's structures in DD-RSH-CAM, on the same lattice. The perfect cell's atoms moved by up to 0.01 Å, which gained 0.01 eV, and the defect's structures were given the same moves beforehand. The valence-band top is the perfect cell's highest level, moved by r²SCAN's step from its k-point to the true top, and the gap of 0.6 eV is DD-RSH-CAM's by our DFT code. DD-RSH-CAM's share of exact exchange falls from 100% at short range to 4% at long range, which is the inverse of the crystal's electronic permittivity, and is half way between at 0.3 Å. Where a band edge is made of d levels whose shell isn't full, DD-RSH-CAM's gap can be far too wide: by 1 to 3 eV in the monoxides from MnO to NiO (Liu et al., 2020, J. Phys.: Condens. Matter 32, 015502). In our tests it is 0.7 eV too wide in TiO₂, whose shell is empty, and in LiCoO₂, whose cobalt has no moment, it is 6.5 eV where HSE06 gives 4.2.", "With r²SCAN, VASP also relaxed the states that are stable or nearly so in a larger supercell, of 160 atoms whose images lie 14.7 Å apart, and corrected them likewise. That changed their energies by −0.01 eV at −1. DD-RSH-CAM wasn't run in that cell, and its energies at those charges are given the same changes.", "As the Fermi level rises through the gap, the defect's charge goes from 0 to −1. (0/−1) is shallow: no deeper state of its hole was found, and a hydrogen-like model with a calculated band mass of 0.26 free-electron masses binds it by under 0.01 eV. No positive state was found to be stable in the gap.", "Counting from the valence-band top, the study from r²SCAN's energies, in HSE06's gap of 0.9 eV, has (0/−1) shallow, under 0.01 eV from the valence-band top by a hydrogen-like model.", "At a charge of −1, it has 5 Ru at 2.46 to 2.80 Å and 4 Ge at 2.75 to 2.93 Å, where Ge had 5 Ru at 2.42 to 2.79 Å and 4 Ge at 2.78 to 2.95 Å.", "In DD-RSH-CAM some of the charge is in a band at a charge of 0, so that state is left out.", "The defect's own relaxation in DD-RSH-CAM gained 0.01 eV at −1.", "The levels on the other sites are only for information, and are from r²SCAN's energies in the first supercell, counted from HSE06's valence-band top. On Ge2 it costs 0.11 eV more in mid-gap, and has (0/−1) shallow, under 0.01 eV from the valence-band top by a hydrogen-like model. On Ge1 it costs 0.12 eV more in mid-gap, and has (0/−1) shallow, under 0.01 eV from the valence-band top by a hydrogen-like model.", "These further numbers aren't settled. A state at a charge of 0 isn't counted, since some of the charge is in a band. If it is counted, then by DD-RSH-CAM's own states, at 0 and −1, (0/−1) lies 0.29 eV inside the valence band. The energy of so spread a hole depends on the cell. At its one k-point, the perfect crystal's highest filled level lies 0.45 eV below the valence-band top, and the hole gains up to 0.08 eV by exchange with itself."]}, "run_times": {"this_property": ["Our DFT code, r²SCAN DFPT permittivity and Born charges with their ground state (40 atoms, 72 k-points, further k-points of its own for the field's response): 7.0 min on 16 vCPUs (AMD EPYC).", "Our DFT code, RPA@r²SCAN dielectric matrix at one q-point with its ground state (40 atoms, 2 k-points, 2,532 empty bands, 100 eV screening cutoff): 4.2 min on 16 vCPUs (AMD EPYC).", "Our DFT code, DD-RSH-CAM single point (40 atoms, 16 k-points): 5.7 min on 32 vCPUs (AMD EPYC).", "Our DFT code, DD-RSH-CAM's screened stand-in single point with band energies (40 atoms, 16 k-points, bands at 4 k-points): 8.1 min on 32 vCPUs (AMD EPYC).", "Our DFT code, r²SCAN single point (40 atoms, 16 k-points): 32 s on 4 vCPUs (AMD EPYC).", "Our DFT code, HSE06 single point with band energies (40 atoms, 16 k-points, bands at 4 k-points): 6.2 min on 32 vCPUs (AMD EPYC).", "Our DFT code, r²SCAN single point with band energies (40 atoms, 32 k-points, bands at 4 k-points): 18 s on 16 vCPUs (AMD EPYC).", "Our DFT code, r²SCAN DFPT permittivity and Born charges with their ground state (40 atoms, 16 k-points): 25 min on 16 vCPUs (AMD EPYC).", "Our DFT code, r²SCAN DFPT Γ-point phonons with their ground state (40 atoms, 16 k-points): 6.5 h on 16 vCPUs (AMD EPYC).", "pydefect, finite-size charge corrections, 49 runs: 2 to 3 s each on 4 vCPUs, summing to 1.8 min.", "Its runs, timed or not, include those on the perfect crystal, and the semilocal search for the defect's structures."]}}